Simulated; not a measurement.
{"formula": "Mn6GeSi", "space_group": "P4/mmm", "property": "relaxed structure and formation energy", "method": {"name": "r²SCAN", "program": "dft", "known_error": "On magnetic metals in our tests, it missed measured formation enthalpies by 0.08 eV per atom and volumes by 2% on average. Its competing phases and elements may have used one too. Put on one zero, their energies agreed within 0.13 meV per atom in nine of ten, but about one magnetic run in fifty ended in another state."}, "notes": ["A learned potential took the relaxation's first steps, and DFT finished it. No distortion of lower symmetry was looked for, except any that an order of spins or orbitals brings, so the crystal may be unstable against one.", "The hull is built from a list of measured and predicted phases of these elements, in the same method. Most of those were relaxed by a learned potential and then loosely by DFT, which in a few left the potential's cell as it was.", "In our tests the cohesive energies of 22 transition metals missed by 0.4 eV per atom on average, and a compound carries its elements' errors in proportion.", "The states at the Fermi level are averaged over about 0.1 eV.", "A label such as Mn1 counts that element's sites, in the structure's order.", "A non-collinear magnetic order, of which none was calculated, may be lower.", "r²SCAN can give a metal moments that are too large, or that the real one lacks, and can choose the wrong order.", "r²SCAN's large moments on Mn made several metals' volumes over 5% too large in our tests."], "caution": "Some of these results are doubtful; see the notes after them.", "values": {"formation_energy_eV_per_atom": -0.178, "energy_above_hull_meV_per_atom": 37, "cohesive_energy_eV_per_atom": 3.67, "band_gap_eV": 0.0, "states_at_fermi_level_per_eV_per_atom": 0.49, "unenhanced_sommerfeld_coefficient_mJ_per_K2_per_mol_of_atoms": 1.15, "density_g_per_cm3": 6.74, "volume_Å3_per_atom": 13.25, "magnetic_order": "ferrimagnetic", "kind_of_order_is_decided_in_this_method": false, "net_moment_μB_per_formula_unit": 0.26, "dimensions_of_bonding": 3, "is_polar": false, "nearest_neighbours_Å": {"Mn–Mn": 2.6, "Mn–Si": 2.6, "Mn–Ge": 2.68}, "neighbours": {"Mn1": "4 Ge at 2.68 Å and 8 Mn at 2.69 Å [cuboctahedron]", "Mn2": "8 Mn at 2.60 Å and 4 Si at 2.68 Å [cuboctahedron]", "Mn3": "8 Mn (2 at 2.60, 4 at 2.68 and 2 at 2.69 Å), 2 Si at 2.60 Å and 2 Ge at 2.69 Å [cuboctahedron]", "Ge": "12 Mn (4 at 2.68 and 8 at 2.69 Å) [cuboctahedron]", "Si": "12 Mn (8 at 2.60 and 4 at 2.68 Å) [cuboctahedron]"}, "shortest_distances_of_other_pairs_Å": {"Ge–Si": 3.7, "Ge–Ge": 3.79, "Si–Si": 3.79}, "lowest_mixture_of_other_formulas": [{"formula": "Mn3Ge", "space_group": "I4/mmm", "share_of_atoms": 0.5, "formation_energy_eV_per_atom": -0.146, "structure_is_from": "our own calculations"}, {"formula": "Mn3Si", "space_group": "I4/mmm", "share_of_atoms": 0.5, "formation_energy_eV_per_atom": -0.283, "structure_is_from": "our own calculations"}], "energy_above_that_mixture_meV_per_atom": 37}, "structure": {"cell": {"a": 3.786, "c": 7.393}, "sites": [["Mn", "1a", 0, 0, 0], ["Mn", "1b", 0, 0, 0.5], ["Mn", "4i", 0, 0.5, 0.2584], ["Ge", "1c", 0.5, 0.5, 0], ["Si", "1d", 0.5, 0.5, 0.5]], "relaxed_in": "r²SCAN", "before_relaxation": {"source": "a guess, made by putting other elements into another crystal's structure, and relaxing or resizing it with learned potentials", "space_group": "P4/mmm", "cell": {"a": 3.802, "c": 7.526}, "sites": [["Mn", "1a", 0, 0, 0], ["Mn", "1b", 0, 0, 0.5], ["Mn", "4i", 0, 0.5, 0.2603], ["Ge", "1c", 0.5, 0.5, 0], ["Si", "1d", 0.5, 0.5, 0.5]]}}, "notes_on_the_results": {"notes": ["The formation energy is relative to antiferromagnetic δ-Mn (lower in r²SCAN than its usual form), diamond Ge and diamond Si.", "Learned potentials relaxed some other structures of this formula and put them higher, and DFT didn't calculate them, so one may still be lower. The nearest is in space group Pm-3, and is estimated to lie about 55 meV per atom higher.", "The relaxed crystal is itself among the listed phases, one built by analogy with a form of Ni₆GeSi.", "The magnetic order is undecided, since the lowest states are too close to rank with confidence.", "In its magnetic order, a distortion shifts atoms by up to 0.08 Å, which is averaged out in the structure that is given."]}, "run_times": {"relaxation_and_ground_state": ["The learned potential PET-OMat, first guess at the structure, which DFT may not use (8 atoms): 7 s on 4 vCPUs (AMD EPYC).", "r²SCAN single point, 43 runs (spin-polarised): from 7 s (8 atoms, 100 k-points) to 41 s (8 atoms, 968 k-points) on 4 vCPUs, summing to 13 min.", "r²SCAN single point, 12 runs (spin-polarised): from 8 s (16 atoms, 150 k-points, light settings) to 20 s (16 atoms, 484 k-points) on 16 vCPUs, summing to 2.5 min.", "r²SCAN relaxation, 11 runs (spin-polarised): from 10 s (8 atoms, 384 k-points, 2 steps) to 27 s (16 atoms, 196 k-points, 7 steps) on 16 vCPUs, summing to 3.0 min.", "r²SCAN single point with band energies (8 atoms, 968 k-points, bands at 205 k-points, spin-polarised): 19 s on 16 vCPUs (AMD EPYC).", "Together these used 2.4 vCPU-hours."]}}